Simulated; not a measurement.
{"formula": "ZnB4O7", "space_group": "Cmcm", "property": "surface energy and band edges", "of": {"face": "(1 0 0)", "termination": "O, with B at 0.84 Å beneath it as cut"}, "method": {"name": "r²SCAN on a slab, with HSE06 for the band edges that are marked so", "program": "dft", "known_error": "In our tests on ten faces, ionisation energies were on average 0.4 eV off in HSE06 and 0.8 in r²SCAN, and up to 1.1 and 1.7 too low (MgO), and seven faces' affinities 0.3 and 0.4 eV off on average, and up to 0.9 and 1.2; the surface energy is untested."}, "notes": ["The band edges are the crystal's own, and leave out the face's states in the gap.", "The cut isn't flat, but goes round some atoms.", "The cut breaks 12.0 B–O (1.56 Å) bonds per nm², for the two new faces together.", "The slab is bare and stoichiometric. A learned potential (PET-OMat) chose its cut and starting positions, from which r²SCAN relaxed it, with its middle held. A reconstruction may have been missed.", "The remaining notes are on the crystal's structure and ground state.", "A real form can lie above another if it is made at high pressure or temperature. DFT can also misrank two forms, as r²SCAN puts rutile above anatase, and hcp Co above bcc.", "The gap in r²SCAN is typically 20 to 30% too narrow, by our tests."], "caution": "Some of these results are doubtful; see the notes after them.", "values": {"surface_energy_J_per_m2": 0.92, "ionisation_energy_eV": 9.9, "electron_affinity_eV": 3.55, "ionisation_energy_hse06_eV": 10.88, "electron_affinity_hse06_eV": 3.13, "gap_at_face_eV": 5.21, "filled_surface_states_above_valence_top_eV": 0.99, "empty_surface_states_below_conduction_bottom_eV": 0.15, "tensile_surface_stress_averaged_over_directions_N_per_m": 2.6, "outer_atoms_move_out_from_slab_middle_A": {"O": 0.07}}, "structure": {"cell": {"a": 10.813, "b": 6.482, "c": 5.163}, "sites": [["Zn", "4c", 0, 0.2335, 0.25], ["B", "8e", 0.2977, 0, 0], ["B", "8g", 0.1174, 0.8079, 0.25], ["O", "4c", 0, 0.9218, 0.25], ["O", "8g", 0.2202, 0.976, 0.25], ["O", "16h", 0.1279, 0.317, 0.5219]], "relaxed_in": "r²SCAN", "starting_structure": "a calculated one from the Materials Project", "slab": {"atoms": 72, "thickness_A": 16.2, "surface_cell": {"a": 5.16, "b": 6.48, "gamma": 90.0}}}, "ground_state": {"method": "r²SCAN", "program": "dft", "energy_above_hull_meV_per_atom": 22, "magnetic_order": "none"}, "notes_on_the_results": {"notes": ["The gap is wider than any in our tests, so the band edges may be off by more than in those.", "The remaining notes are on the crystal's structure and ground state.", "The crystal lies 22 meV per atom above another structure of this formula, one from the Materials Project in space group Pbca."]}, "run_times": {"this_property": ["The learned potential PET-OMat, first guess at the structure, which DFT may not use (24 atoms): 8 s on 4 vCPUs (Intel Xeon).", "The learned potential PET-OMat, screening and relaxations of candidate slabs, 4 runs: from 1.7 min (at most 128 atoms, 1 face) to 11 min (at most 128 atoms, 13 faces) on 16 vCPUs, summing to 18 min.", "r²SCAN relaxation in a fixed cell, 6 runs (cell with vacuum): from 14 s (48 atoms, 12 k-points, 6 steps) to 59 s (96 atoms, 8 k-points, 8 steps) on 16 vCPUs (AMD EPYC), summing to 3.0 min.", "r²SCAN single point, 6 runs (cell with vacuum): from 11 s (48 atoms, 16 k-points) to 69 s (144 atoms, 8 k-points) on 16 vCPUs (AMD EPYC), summing to 2.7 min.", "r²SCAN single point, 6 runs: from 11 s (24 atoms, 80 k-points) to 32 s (48 atoms, 16 k-points, cell with vacuum) on 4 vCPUs (AMD EPYC), summing to 1.7 min.", "r²SCAN single point with band energies, 3 runs (cell with vacuum): from 34 s (72 atoms, 16 k-points, bands at 22 k-points) to 93 s (144 atoms, 8 k-points, bands at 18 k-points) on 16 vCPUs (AMD EPYC), summing to 2.8 min.", "r²SCAN single point with band energies, 2 runs (24 atoms, bands at 1 k-point): 5 s (36 k-points) and 6 s (48 k-points) on 4 vCPUs (AMD EPYC).", "HSE06 single point with band energies (24 atoms, 36 k-points, bands at 3 k-points): 15 s on 16 vCPUs (AMD EPYC).", "HSE06 single point, 3 runs (6 k-points, cell with vacuum): from 2.4 min (48 atoms) to 21 min (96 atoms) on 16 vCPUs (AMD EPYC), summing to 26 min.", "Together these used 14 vCPU-hours.", "These runs were for 3 cuts of its faces together."]}}